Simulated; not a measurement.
{"formula": "PbCu(SO4)(OH)2", "space_group": "P2_1/m", "property": "relaxed structure and formation energy", "method": {"name": "r²SCAN+rVV10", "program": "dft", "known_error": "On molecular and organic crystals with hydrogen in our tests, none with a Hubbard U, it put 14 formation energies 0.1 eV per atom below their measured enthalpies, and made volumes 5% too small, on average. Its competing phases and elements may have used one too. Put on one zero, their energies agreed within 0.13 meV per atom in nine of ten, but about one magnetic run in fifty ended in another state."}, "notes": ["A learned potential took the relaxation's first steps, and DFT finished it. No distortion of lower symmetry was looked for, except any that an order of spins or orbitals brings, so the crystal may be unstable against one.", "The values with spin–orbit coupling rest on a further run, with no atom moved and the spins started along c. All the others leave it out. In our tests on four compounds of Pb, formation energies lay 0.12 eV per atom below measured enthalpies on average without the coupling, and 0.03 below with it.", "The hull is built from a list of measured and predicted phases of these elements, in the same method. Most of those were relaxed by a learned potential and then loosely by DFT, which in a few left the potential's cell as it was.", "In our tests the cohesive energies of 22 transition metals missed by 0.4 eV per atom on average, and a compound carries its elements' errors in proportion.", "Without spin–orbit coupling, which lowers free atoms of Tl, Pb, Bi and Po, the cohesive energy is too high.", "A label such as H1 counts that element's sites, in the structure's order.", "Our list of phases has no other structure of this formula, so none was compared.", "r²SCAN binds monovalent Cu in oxides too weakly against divalent Cu and the metal, by about 0.1 eV for each Cu atom in our test against measurement. So it makes Cu₂O unstable against CuO and Cu, though the real one is stable.", "A non-collinear magnetic order, of which none was calculated, may be lower.", "Without a U, the gap in r²SCAN+rVV10 of a compound with moments on an open d shell can be several times too narrow.", "r²SCAN+rVV10 can choose the wrong magnetic order, or give one to a crystal that really has none."], "caution": "Some of these results are doubtful; see the notes after them.", "values": {"formation_energy_eV_per_atom": -1.323, "energy_above_hull_meV_per_atom": 10, "cohesive_energy_eV_per_atom": 4.24, "band_gap_eV": 1.43, "gap_is_direct": false, "least_direct_gap_eV": 2.18, "density_g_per_cm3": 5.44, "volume_Å3_per_atom": 11.12, "magnetic_order": "ferromagnetic", "kind_of_order_is_decided_in_this_method": false, "net_moment_μB_per_formula_unit": 1.0, "formation_energy_with_spin_orbit_eV_per_atom": -1.292, "band_gap_with_spin_orbit_eV": 1.41, "dimensions_of_bonding": 1, "is_polar": false, "nearest_neighbours_Å": {"H–O": 0.97, "S–O": 1.47, "Cu–O": 1.92, "Pb–O": 2.36}, "neighbours": {"Pb": "8 O (3 at 2.36 to 2.43 and 5 at 2.73 to 3.06 Å) [4 more O at 3.44 to 3.48 Å]", "Cu": "6 O (2 at 1.92, 2 at 1.96 and 2 at 2.54 Å)", "H1": "1 O at 0.97 Å, facing 1 O at 1.90 Å (O–H···O 179°)", "H2": "1 O at 1.00 Å, facing 1 O at 1.63 Å (O–H···O 170°)", "S": "4 O (1 at 1.47 and 3 at 1.49 Å)", "O1": "1 S at 1.49 Å and 3 Pb (2 at 2.99 and 1 at 3.06 Å)", "O2": "1 H at 0.97 Å and 2 Cu at 1.92 Å (Cu–O–Cu 93°)", "O3": "1 S at 1.47 Å and 2 Pb at 2.73 and 3.01 Å", "O4": "1 H at 1.00 Å, 2 Cu at 1.96 Å (Cu–O–Cu 91°) and 1 Pb at 2.36 Å", "O5": "1 S at 1.49 Å, 1 Pb at 2.43 Å and 1 Cu at 2.54 Å"}, "shortest_distances_of_other_pairs_Å": {"Cu–Cu": 2.79, "Pb–Cu": 3.63}, "lowest_mixture_of_other_formulas": [{"formula": "PbSO4", "space_group": "Pnma", "share_of_atoms": 0.545, "formation_energy_eV_per_atom": -1.642}, {"formula": "H2O", "space_group": "R-3", "share_of_atoms": 0.273, "formation_energy_eV_per_atom": -1.067, "structure_is_from": "the Materials Project"}, {"formula": "CuO", "space_group": "C2/c", "share_of_atoms": 0.182, "formation_energy_eV_per_atom": -0.803, "structure_is_from": "the Materials Project"}], "energy_above_that_mixture_meV_per_atom": 10}, "measured": ["Measured at an unlisted temperature: a = 4.683 Å, b = 5.646 Å, c = 9.682 Å and β = 102.66° (Schofield et al., The Canadian Mineralogist, 2009; COD 9013792). The relaxed volume is 2.1% smaller. In the measured cell, the relaxed fractional coordinates put every atom within 0.09 Å of its measured place.", "The measured magnetic order is antiferromagnetic, a spin spiral, by neutron diffraction, at low temperature (quoted by Mack et al., Scientific Reports, 2017).", "The measured Néel temperature is 2.75 K, from the magnetic susceptibility, on a natural single crystal (Wolter et al., arXiv:1110.4729, 2011).", "The measured Weiss temperature is 27 K, from the ²⁰⁷Pb NMR shift, on a natural single crystal (Wolter et al., arXiv:1110.4729, 2011).", "A real order can be non-collinear, or repeat over a longer distance than any of the few arrangements that are calculated.", "Measured: density 5.4 g/cm³ (linarite).", "Measured: density 5.3 g/cm³ (linarite, specific gravity).", "Measured: volume 11.35 Å³/atom (diffraction)."], "structure": {"cell": {"a": 4.628, "b": 5.59, "c": 9.799, "beta": 105.2}, "sites": [["Pb", "2e", 0.0129, 0.25, 0.3434], ["Cu", "2a", 0, 0, 0], ["H", "2e", 0.2464, 0.25, 0.8635], ["H", "2e", 0.6042, 0.25, 0.0555], ["S", "2e", 0.5418, 0.25, 0.6681], ["O", "2e", 0.2191, 0.25, 0.6667], ["O", "2e", 0.2548, 0.25, 0.9639], ["O", "2e", 0.5743, 0.25, 0.5229], ["O", "2e", 0.8268, 0.25, 0.095], ["O", "4f", 0.3179, 0.5325, 0.2534]], "relaxed_in": "r²SCAN+rVV10", "before_relaxation": {"source": "a measured one from the Crystallography Open Database", "space_group": "P2_1/m", "cell": {"a": 4.683, "b": 5.646, "c": 9.682, "beta": 102.66}, "sites": [["Pb", "2e", 0.0123, 0.25, 0.342], ["Cu", "2a", 0, 0, 0], ["H", "2e", 0.256, 0.25, 0.8682], ["H", "2e", 0.605, 0.25, 0.0555], ["S", "2e", 0.556, 0.25, 0.6687], ["O", "2e", 0.234, 0.25, 0.6624], ["O", "2e", 0.2526, 0.25, 0.9662], ["O", "2e", 0.59, 0.25, 0.5254], ["O", "2e", 0.8265, 0.25, 0.0959], ["O", "4f", 0.3107, 0.5372, 0.2527]]}}, "notes_on_the_results": {"notes": ["Another state ties with parallel spins, which are shown by convention.", "Through its 8 O, Pb shares edges with 2 Pb, 2 Cu and 1 S, and corners with 4 Pb and 5 S. Through its 6 O, Cu shares edges with 2 Pb and 2 Cu, and corners with 2 S. Through its 4 O, S shares an edge with 1 Pb, and corners with 5 Pb and 2 Cu.", "The strongest bonds, judged by their lengths, form chains, and the shortest contact between those is H–O at 1.63 Å. Between atoms other than H it is O–O at 2.62 Å.", "The formation energy is relative to fcc Pb, fcc Cu, H₂ molecules, orthorhombic S₈ and O₂ molecules.", "The magnetic order is undecided, since the lowest states are too close to rank with confidence.", "The gap depends on the order: in r²SCAN+rVV10 and on the same k-points, another state, with opposed spins and no net moment, has a gap that is 0.50 eV wider.", "The band gap runs from the top of the valence bands at the zone-boundary point k = (0, 0, 0.5) in the majority spin to the bottom of the conduction bands at the zone-boundary point k = (0.5, 0.5, 0) in the other. The least direct gap within one spin lies at a point near k = (0.5, 0.44, 0). Here k is in the reciprocal axes of the conventional cell."]}, "run_times": {"relaxation_and_ground_state": ["The learned potential PET-MAD, first guess at the structure, which DFT may not use (22 atoms): 22 s on 4 vCPUs (AMD EPYC).", "r²SCAN+rVV10 single point, 16 runs (spin-polarised): from 6 s (22 atoms, 36 k-points, light settings) to 13 s (44 atoms, 18 k-points, light settings) on 16 vCPUs (AMD EPYC), summing to 2.6 min.", "r²SCAN+rVV10 single point, 4 runs (22 atoms, 30 k-points, light settings): from 8 s to 14 s (spin-polarised) on 4 vCPUs (AMD EPYC), summing to 48 s.", "r²SCAN+rVV10 relaxation, 4 runs (spin-polarised): from 14 s (22 atoms, 168 k-points, 2 steps) to 83 s (44 atoms, 84 k-points, 6 steps) on 16 vCPUs (AMD EPYC), summing to 2.5 min.", "r²SCAN+rVV10 single point with band energies, 4 runs (22 atoms, spin-polarised): from 13 s (30 k-points, bands at 19 k-points) to 25 s (168 k-points, bands at 48 k-points) on 16 vCPUs (AMD EPYC), summing to 77 s.", "r²SCAN+rVV10+SOC single point with band energies (22 atoms, 30 k-points, bands at 19 k-points): 96 s on 16 vCPUs (AMD EPYC).", "Together these used 2.2 vCPU-hours."]}}